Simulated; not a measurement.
{"formula": "ZrZn16", "space_group": "Cmcm", "property": "relaxed structure and formation energy", "method": {"name": "r²SCAN", "program": "dft", "known_error": "On alloys and other crystals with few anions or none in our tests, it missed measured formation enthalpies by 0.05 eV per atom and volumes by 1.5% on average. Its competing phases and elements may have used any of our builds. Put on one zero, their energies agreed within 0.13 meV per atom in nine of ten, but about one magnetic run in fifty ended in another state."}, "notes": ["A learned potential took the relaxation's first steps, and DFT finished it. No distortion of lower symmetry was looked for, except any that an order of spins or orbitals brings, so the crystal may be unstable against one.", "The hull is built from a list of measured and predicted phases of these elements, in the same method. Most of those were relaxed by a learned potential and then loosely by DFT, which in a few left the potential's cell as it was.", "In our tests the cohesive energies of 22 transition metals missed by 0.4 eV per atom on average, and a compound carries its elements' errors in proportion.", "The states at the Fermi level are averaged over about 0.1 eV.", "A label such as Zn1 counts that element's sites, in the structure's order.", "The formation energy is relative to ω-Zr (lower in r²SCAN than its usual form) and hcp Zn.", "Our list of phases has no other structure of this formula, so none was compared.", "The relaxed crystal is itself among the listed phases, one from the Materials Project."], "values": {"formation_energy_eV_per_atom": -0.093, "energy_above_hull_meV_per_atom": 22, "cohesive_energy_eV_per_atom": 1.81, "band_gap_eV": 0.0, "states_at_fermi_level_per_eV_per_atom": 0.22, "unenhanced_sommerfeld_coefficient_mJ_per_K2_per_mol_of_atoms": 0.53, "density_g_per_cm3": 7.45, "volume_Å3_per_atom": 14.92, "magnetic_order": "none", "dimensions_of_bonding": 3, "is_polar": false, "nearest_neighbours_Å": {"Zn–Zn": 2.48, "Zr–Zn": 2.8}, "neighbours": {"Zr": "15 Zn at 2.80 to 2.97 Å", "Zn1": "10 Zn (2 at 2.59, 4 at 2.61 and 4 at 2.85 Å) and 2 Zr at 2.97 Å [icosahedron]", "Zn2": "10 Zn (4 at 2.69, 4 at 2.76 and 2 at 3.06 Å) and 1 Zr at 2.80 Å", "Zn3": "11 Zn at 2.59 to 3.07 Å and 1 Zr at 2.87 Å", "Zn4": "12 Zn at 2.58 to 2.86 Å [distorted cuboctahedron]", "Zn5": "10 Zn at 2.48 to 3.06 Å and 1 Zr at 2.81 Å", "Zn6": "12 Zn at 2.49 to 3.08 Å and 1 Zr at 2.95 Å", "Zn7": "11 Zn at 2.58 to 3.08 Å and 1 Zr at 2.90 Å"}, "lowest_mixture_of_other_formulas": [{"formula": "ZrZn12", "space_group": "I4/mmm", "share_of_atoms": 0.765, "formation_energy_eV_per_atom": -0.151, "structure_is_from": "Alexandria"}, {"formula": "Zn", "share_of_atoms": 0.235}], "energy_above_that_mixture_meV_per_atom": 22}, "structure": {"cell": {"a": 7.622, "b": 11.396, "c": 11.681}, "sites": [["Zr", "4c", 0, 0.0468, 0.25], ["Zn", "4a", 0, 0, 0], ["Zn", "4c", 0, 0.2924, 0.25], ["Zn", "8f", 0, 0.1778, 0.6385], ["Zn", "8f", 0, 0.3788, 0.5314], ["Zn", "8g", 0.163, 0.646, 0.25], ["Zn", "16h", 0.1692, 0.1864, 0.0686], ["Zn", "16h", 0.1982, 0.4475, 0.1343]], "relaxed_in": "r²SCAN", "before_relaxation": {"source": "a calculated one from the Materials Project", "space_group": "Cmcm", "cell": {"a": 7.661, "b": 11.432, "c": 11.622}, "sites": [["Zr", "4c", 0, 0.047, 0.25], ["Zn", "4a", 0, 0, 0], ["Zn", "4c", 0, 0.2936, 0.25], ["Zn", "8f", 0, 0.1773, 0.6389], ["Zn", "8f", 0, 0.3775, 0.5303], ["Zn", "8g", 0.1627, 0.6466, 0.25], ["Zn", "16h", 0.1694, 0.1854, 0.0677], ["Zn", "16h", 0.1989, 0.4483, 0.1338]]}}, "notes_on_the_results": {"notes": ["No lower state came from starting with parallel or opposed spins."]}, "run_times": {"relaxation_and_ground_state": ["The learned potential PET-MAD, first guess at the structure, which DFT may not use (34 atoms): 21 s on 4 vCPUs (AMD EPYC).", "r²SCAN single point (34 atoms, 18 k-points, spin-polarised): 53 s on 4 vCPUs (Intel Xeon).", "r²SCAN single point, 13 runs: from 7 s (34 atoms, 90 k-points, light settings) to 90 s (68 atoms, 54 k-points, spin-polarised, light settings) on 16 vCPUs, summing to 7.0 min.", "r²SCAN relaxation, 2 runs (34 atoms): 61 s (96 k-points, 7 steps) and 76 s (180 k-points, 5 steps) on 16 vCPUs (Intel Xeon).", "r²SCAN single point with band energies (34 atoms, 96 k-points, bands at 78 k-points): 19 s on 16 vCPUs (AMD EPYC).", "Together these used 2.6 vCPU-hours."]}}